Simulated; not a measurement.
{"formula": "CaBi2FeO6", "space_group": "R3", "property": "infrared spectrum", "method": {"name": "r²SCAN+U (U = 2.5 eV on Fe), from the harmonic vibrations at Γ and the Born charges, with those charges from Berry phases, and with the electronic permittivity in HSE06", "program": "dft", "known_error": "In our tests of r²SCAN on 200 measured infrared and Raman lines of 41 crystals, half of the frequencies were within 1.6% and nine in ten within 7%, soft ones worst, but no intensity was compared with a measurement; none of those tests was on a magnet."}, "notes": ["In our tests HSE06's electronic permittivity was 5% below the measured one in MnO, and 7 to 25% below PBEsol+U's in four oxides.", "By symmetry, the optical modes are 9A + 9E, seen in both Raman and infrared spectra.", "Only a few kinds of bond are examined in naming a mode's motion, so it may also stretch others.", "The magnetic order has less symmetry than the atoms, and the modes are averaged over its domains, so any splitting that it causes is left out.", "The lines are at their harmonic, transverse frequencies. Stability away from Γ wasn't calculated. Intensities are areas, averaged over directions and for a mole of the formula as it's written. A relative one has the largest as 100. Brackets give the direction of the field that is absorbed. Only the main shares of the kinetic energy are given.", "r²SCAN can greatly overstate the polar distortion of a salt of Pb or Bi, and the frequencies and the static permittivity may then be well off.", "The values leave out spin–orbit coupling.", "The remaining notes are on the crystal's structure and ground state.", "In our tests on oxides, the gap in r²SCAN with a U missed measured ones by 0.5 eV on average, and was about as often too wide as too narrow.", "r²SCAN+U can choose the wrong magnetic order, or give one to a crystal that really has none."], "caution": "The crystal's structure or ground state is in some doubt; see the notes after the results.", "values": {"infrared_active_lines": 18, "strongest_line_cm-1": 283, "its_intensity_km_per_mol": 3253, "total_intensity_km_per_mol": 10561, "highest_polar_longitudinal_frequency_cm-1": 565, "lines": [{"frequency_cm-1": 95, "symmetry": "E (⊥ c)", "relative_intensity": 15, "raman_active": true, "kinetic_energy": "Bi 82%"}, {"frequency_cm-1": 111, "symmetry": "A (∥ c)", "relative_intensity": 1, "raman_active": true, "kinetic_energy": "Bi 87%"}, {"frequency_cm-1": 162, "symmetry": "A (∥ c)", "relative_intensity": 18, "raman_active": true, "kinetic_energy": "Fe 34%, O 29%, Bi 29%", "motion": "shifts FeO₆ groups"}, {"frequency_cm-1": 182, "symmetry": "E (⊥ c)", "relative_intensity": 30, "raman_active": true, "kinetic_energy": "Bi 42%, O 25%, Fe 17%"}, {"frequency_cm-1": 224, "symmetry": "A (∥ c)", "relative_intensity": 32, "raman_active": true, "kinetic_energy": "O 76%, Ca 18%", "motion": "bends FeO₆ groups"}, {"frequency_cm-1": 232, "symmetry": "E (⊥ c)", "relative_intensity": 3, "raman_active": true, "kinetic_energy": "O 61%, Ca 27%"}, {"frequency_cm-1": 247, "symmetry": "E (⊥ c)", "relative_intensity": 22, "raman_active": true, "kinetic_energy": "O 57%, Ca 25%, Fe 16%"}, {"frequency_cm-1": 251, "symmetry": "A (∥ c)", "relative_intensity": 0, "raman_active": true, "kinetic_energy": "O 45%, Ca 41%"}, {"frequency_cm-1": 273, "symmetry": "A (∥ c)", "relative_intensity": 0, "raman_active": true, "kinetic_energy": "O 68%, Ca 18%"}, {"frequency_cm-1": 283, "symmetry": "E (⊥ c)", "relative_intensity": 100, "raman_active": true, "kinetic_energy": "O 63%, Fe 24%"}, {"frequency_cm-1": 295, "symmetry": "E (⊥ c)", "relative_intensity": 12, "raman_active": true, "kinetic_energy": "O 93%", "motion": "stretches Bi–O"}, {"frequency_cm-1": 324, "symmetry": "A (∥ c)", "relative_intensity": 41, "raman_active": true, "kinetic_energy": "O 70%, Fe 25%", "motion": "bends FeO₆ groups"}, {"frequency_cm-1": 370, "symmetry": "E (⊥ c)", "relative_intensity": 25, "raman_active": true, "kinetic_energy": "O 88%", "motion": "stretches Bi–O"}, {"frequency_cm-1": 408, "symmetry": "E (⊥ c)", "relative_intensity": 13, "raman_active": true, "kinetic_energy": "O 95%", "motion": "stretches Bi–O"}, {"frequency_cm-1": 434, "symmetry": "A (∥ c)", "relative_intensity": 3, "raman_active": true, "kinetic_energy": "O 96%"}, {"frequency_cm-1": 458, "symmetry": "E (⊥ c)", "relative_intensity": 6, "raman_active": true, "kinetic_energy": "O 95%"}, {"frequency_cm-1": 494, "symmetry": "A (∥ c)", "relative_intensity": 0, "raman_active": true, "kinetic_energy": "O 100%", "motion": "bends FeO₆ groups"}, {"frequency_cm-1": 558, "symmetry": "A (∥ c)", "relative_intensity": 0, "raman_active": true, "kinetic_energy": "O 99%", "motion": "stretches Fe–O symmetrically"}]}, "structure": {"cell": {"a": 5.705, "c": 14.841}, "sites": [["Ca", "3a", 0, 0, 0], ["Bi", "3a", 0, 0, 0.2153], ["Bi", "3a", 0, 0, 0.7224], ["Fe", "3a", 0, 0, 0.5083], ["O", "9b", 0.0001, 0.7266, 0.6071], ["O", "9b", 0.0075, 0.4047, 0.7811]], "relaxed_in": "r²SCAN+U (U = 2.5 eV on Fe)", "starting_structure": "a calculated one from the Alexandria database"}, "ground_state": {"method": "r²SCAN+U", "program": "dft", "energy_above_hull_meV_per_atom": 86, "magnetic_order": "antiferromagnetic", "kind_of_order_is_decided_in_this_method": false}, "notes_on_the_results": {"notes": ["The Born charges, as means over directions and each element's atoms, are 2.57 for Ca, 4.91 for Bi, 3.57 for Fe and −2.66 for O. A line's dipole needn't follow from the mean Born charges, since their principal values run from −3.81 to −1.47 for O.", "The remaining notes are on the crystal's structure and ground state.", "The magnetic order is undecided, since the states that were compared may fill their orbitals differently.", "In its magnetic order, a distortion strains the crystal by up to 0.4% and shifts atoms by up to 0.03 Å, which is averaged out in the structure that is given."]}, "run_times": {"this_property": ["r²SCAN+U finite-difference Γ-point phonons with their ground state (20 atoms, 168 k-points, spin-polarised): 34 min on 16 vCPUs (AMD EPYC).", "r²SCAN+U single point with Berry-phase polarisation, 61 runs (20 atoms, 196 k-points, spin-polarised): 36 to 84 s each on 16 vCPUs (AMD EPYC), summing to 60 min.", "HSE06 single point (20 atoms, 32 k-points, spin-polarised): 8.0 min on 16 vCPUs (AMD EPYC).", "HSE06 DFPT permittivity and Born charges with their ground state (20 atoms, 32 k-points, further k-points of its own for the field's response, spin-polarised): 8.3 min on 32 vCPUs (AMD EPYC).", "Together these used 32 vCPU-hours."]}}